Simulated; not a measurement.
{"property": "adsorption energy", "adsorbate": "MeNH2", "adsorbate_name": "methylamine", "adsorbate_formula": "CH5N", "surface": "bare cubic TaN(100), distorted", "series": ["Adsorption of ammonia and the methylamines on bare cubic TaN(100), distorted, changing the number of methyl groups", "Adsorption of ammonia and the primary amines, RNH2, on bare cubic TaN(100), distorted, changing the group R"], "definition": "The energy of the slab with one adsorbate, less those of the relaxed clean slab and the free adsorbate, so that a negative one means binding. It has no zero-point, thermal or spin–orbit term.", "method": "Plane-wave PAW DFT, with a dipole correction and Gaussian smearing of 0.2 eV, extrapolated to none. r²SCAN+rVV10 relaxed the slabs at a cutoff of 570 eV with a Γ-centred 3×3 mesh. rev-vdW-DF2, vdW-DF2 and RPBE each relaxed the lowest structure and its references again, with no search of its own (so a looser form may be lower in it) and with the slab scaled to its own lattice, at 510 eV (570 for vdW-DF2). The free adsorbate is in a box, at Γ with 0.01 eV of smearing. The DFT code's cutoffs are the middle of a smooth edge, and its single points have its search for lower electronic states. The slab's runs have no spin.", "slab": "The slab was cut from the bulk crystal, with 3 atomic layers. The lowest is held at the bulk's places. The best arrangements from annealing with the learned potential PET-MAD-S were at most 0.01 eV lower in DFT. Its cell has 48 Ta and 48 N, and one adsorbate on one side, which is 0.65 per nm².", "search": "The learned potential PET-MAD with D3 and another learned potential proposed poses from 240 starts and 48 further moves. DFT took a few steps in 10 trials, and went on to relax 4. The search was for the whole molecule, and didn't look for its reactions, whose products may lie much lower. Starts were put in contact, so a barrier may lie between the gas and a structure here.", "known_errors": "Against 5 measured energies of small molecules on RuO₂, IrO₂ and TiN, r²SCAN+rVV10 failed our check. It missed them by 0.47 eV on average (41% of their mean), mostly binding too strongly. The other methods' errors in the energies were 31% in rev-vdW-DF2, 17% in vdW-DF2 and 36% in RPBE. Against the RPA on its own structures, on Cu, Ru, Mo and TiN, r²SCAN+rVV10 bound molecules more strongly by 0.42 eV on average (44%, in 38 cases), and atoms and radicals by 0.45 eV (12%, in 17). rev-vdW-DF2 did so by 21% and 13%. In 70 random cases, two searches that were at least as thorough as this one differed by over 0.05 eV in five (by up to 1.2 eV, or about 50%), and in a sixth only one of them found a minimum with the molecule whole. So a lower structure is missed in a few per cent or more. In 25 cases, 1.3 to 2 times the area moved the energy by 0.02 eV on average (1%), and 0.19 at most. On ten metallic faces two more held layers moved CO's and O's energies by 0.06 eV on average (2%), and by 0.13 at most. ", "notes": ["Real cubic TaN has vacancies. This perfect, thin slab distorts, which lifts one top N in four and lowers the energy by about 0.17 eV for each top Ta. That pattern is this cell's, not a measured one, and an adsorbate can change it.", "The energies here count from a higher, metastable form."], "adsorption_energy_eV": {"r²SCAN+rVV10": -1.56, "rev-vdW-DF2": -1.47, "vdW-DF2": -1.29, "RPBE": -0.75}, "agreement": "The 4 functionals agree on the sign. They span 0.81 eV, or 52% of r²SCAN+rVV10's value.", "log10_of_the_desorption_rate_per_s": {"about": "Only an estimate, which takes the binding energy for the barrier. Its prefactor of 1e15 per second is assumed, and could be off by two or three powers of ten. Each 0.1 eV of error in the energy is about another, and r²SCAN+rVV10 mostly binds too strongly, so the true rate is probably higher, and may lie outside the range. A reaction may come first.", "150 °C": {"r²SCAN+rVV10": -4, "range_over_the_functionals": [-4, 6]}, "300 °C": {"r²SCAN+rVV10": 1, "range_over_the_functionals": [1, 8]}}, "in_r²SCAN+rVV10": {"geometry": {"about": "A bond here is a distance within 0.4 Å of the sum of two covalent radii, or 0.3 Å with H.", "binding": "Its N is bonded to 1 Ta of the surface.", "bonds_to_the_surface": {"adsorbate N (which had bonds to 1 C and 2 H) to surface Ta (which had 5 N among its neighbours)": {"ang": [2.29], "bond_index_ICOBI": [0.42]}}, "height_of_its_lowest_N_over_the_outermost_N_ang": 1.65, "its_most_changed_bonds_free_and_adsorbed_ang": {"C–N": [[1.462, 1.477]], "C–H": [[1.098, 1.091], [1.09, 1.089], [1.09, 1.09]], "N–H": [[1.012, 1.019], [1.012, 1.018]]}, "angles_free_and_adsorbed_deg": {"at its bonded N": [[106.2, 110.2, 110.2], [106.2, 109.9, 110.0]]}, "largest_move_in_the_slab_but_for_H_ang": {"Ta": 0.09}, "shortest_distance_to_its_periodic_images_ang": 9.78}, "parts_of_the_energy_eV": {"straining_the_slab": 0.1, "straining_the_adsorbate": 0.02, "joining_the_two_in_those_shapes": -1.68}, "rVV10's_term_within_the_whole_eV": -0.28, "bader_charges_e": {"net_on_the_adsorbate's_atoms": 0.05, "at_its_closest_bonds_before_and_after": {"adsorbate N (which had bonds to 1 C and 2 H)": [-1.03, -1.12], "surface Ta (which had 5 N among its neighbours)": [1.81, 1.93]}}, "dipole_of_the_free_adsorbate_debye": 1.31, "work_function_clean_and_covered_eV": [3.35, 2.87], "d_band_centre_of_the_clean_site_from_the_fermi_level_eV": {"Ta": 0.54}, "structure": {"about": "In Å, from the slab's nearest atom, with z along the outward normal.", "cell_ang": [[12.409, 0.0, 0.0], [0.0, 12.409, 0.0], [0.0, 0.0, 22.0]], "adsorbate": ["C -0.54 -0.91 3.13", "N -0.15 0.23 2.27", "H -0.58 -0.63 4.18", "H -1.51 -1.28 2.81", "H 0.20 -1.70 3.00", "H 0.76 0.58 2.56", "H -0.81 1.00 2.40"], "nearest_atoms_of_the_slab": ["Ta 0.00 0.00 0.00", "N -1.61 1.61 0.09", "N 1.53 1.61 0.26", "N -1.66 -1.52 0.08", "N 1.48 -1.53 0.56", "Ta 0.05 -3.01 -0.07", "Ta 2.92 -0.07 -0.04", "Ta 0.05 3.25 -0.06", "Ta -3.31 0.12 -0.07", "Ta -3.29 -3.15 -0.06"]}}, "as_the_other_functionals_relaxed_it": {"rev-vdW-DF2": {"lattice_longer_by_percent": 0.4, "bond_from_its_N_to_Ta_ang": 2.29}, "vdW-DF2": {"lattice_longer_by_percent": 2.9, "bond_from_its_N_to_Ta_ang": 2.36, "note": "Relaxed again without the adsorbate, its slab ended 0.05 eV below its first form in this functional, and its energies count from that lower one."}, "RPBE": {"lattice_longer_by_percent": 1.2, "bond_from_its_N_to_Ta_ang": 2.37}}, "orbital_levels_from_the_vacuum_eV": {"about": "An empty level within 1.2 eV of the vacuum is left out.", "r²SCAN+rVV10": {"free_adsorbate": {"highest_filled": -5.67}}}, "runs_below": "They are those on the slab with its adsorbate, and any that ran out of memory. The references' had like inputs, and are left out with their warnings. The first steps were stopped after six on purpose, which the DFT code can call a failure.", "run_times": ["run in the DFT code that needed more memory, 14 runs: 147 to 872 s each on 8 vCPUs (AMD EPYC, Intel Xeon).", "relaxations with a learned potential, and not DFT (103 atoms): 37 s on one shared H100.", "search for poses with the learned potential PET-MAD-S 1.6.0 and D3 (103 atoms): 894 s on 16 vCPUs (AMD EPYC).", "r²SCAN+rVV10 first steps from several poses in the DFT code, 3 runs (103 atoms): 1,087 to 2,426 s each on 16 vCPUs (AMD EPYC, Intel Xeon).", "r²SCAN+rVV10 relaxation, 4 runs (103 atoms): 1,262 to 2,925 s each on 16 vCPUs (AMD EPYC, Intel Xeon).", "r²SCAN+rVV10 single point, 3 runs (103 atoms): 509 to 674 s each on 16 vCPUs (AMD EPYC, Intel Xeon).", "rev-vdW-DF2 relaxation (103 atoms): 938 s on 16 vCPUs (AMD EPYC).", "rev-vdW-DF2 single point (103 atoms): 281 s on 16 vCPUs (Intel Xeon).", "vdW-DF2 relaxation (103 atoms): 843 s on 16 vCPUs (AMD EPYC).", "vdW-DF2 single point (103 atoms): 233 s on 16 vCPUs (Intel Xeon).", "RPBE relaxation (103 atoms): 1,519 s on 8 vCPUs (AMD EPYC).", "RPBE single point (103 atoms): 153 s on 16 vCPUs (Intel Xeon)."]}